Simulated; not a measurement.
{"formula": "Cs2BiCu3F12", "space_group": "R-3m", "property": "relaxed structure and formation energy", "method": {"name": "r²SCAN", "program": "dft", "known_error": "On oxides and halides in our tests, it missed measured formation enthalpies by 0.07 eV per atom and volumes by 1% on average. Its competing phases and elements may have used any of our builds. Put on one zero, their energies agreed within 0.13 meV per atom in nine of ten, but about one magnetic run in fifty ended in another state."}, "notes": ["A learned potential took the relaxation's first steps, and DFT finished it. No distortion of lower symmetry was looked for, except any that an order of spins or orbitals brings, so the crystal may be unstable against one.", "The values with spin–orbit coupling rest on a further run, with no atom moved and the spins started along c. All the others leave it out. In our tests on four compounds of Pb, formation energies lay 0.12 eV per atom below measured enthalpies on average without the coupling, and 0.03 below with it.", "The hull is built from a list of measured and predicted phases of these elements, in the same method. Most of those were relaxed by a learned potential and then loosely by DFT, which in a few left the potential's cell as it was.", "In our tests the cohesive energies of 22 transition metals missed by 0.4 eV per atom on average, and a compound carries its elements' errors in proportion.", "Without spin–orbit coupling, which lowers free atoms of Tl, Pb, Bi and Po, the cohesive energy is too high.", "A label such as F1 counts that element's sites, in the structure's order.", "The formation energy is relative to bcc Cs, rhombohedral Bi, fcc Cu and F₂ molecules.", "Our list of phases has no other structure of this formula, so none was compared.", "Without a U, r²SCAN can turn an insulating oxide or halide with moments into a metal.", "r²SCAN can give a metal moments that are too large, or that the real one lacks, and can choose the wrong order."], "caution": "Some of these results are doubtful; see the notes after them.", "structure": {"cell": {"a": 7.543, "c": 17.614}, "sites": [["Cs", "6c", 0, 0, 0.3917], ["Bi", "3a", 0, 0, 0], ["Cu", "9d", 0.5, 0, 0.5], ["F", "18h", 0.1261, 0.8739, 0.1672], ["F", "18h", 0.1572, 0.8428, 0.9422]], "relaxed_in": "r²SCAN", "before_relaxation": {"source": "a calculated one from the Alexandria database", "space_group": "R-3m", "cell": {"a": 7.52, "c": 18.699}, "sites": [["Cs", "6c", 0, 0, 0.3902], ["Bi", "3a", 0, 0, 0], ["Cu", "9d", 0.5, 0, 0.5], ["F", "18h", 0.1276, 0.8724, 0.1704], ["F", "18h", 0.1541, 0.8459, 0.9411]]}}, "values": {"formation_energy_eV_per_atom": -2.28, "energy_above_hull_meV_per_atom": 29, "cohesive_energy_eV_per_atom": 3.72, "band_gap_eV": 0.0, "states_at_fermi_level_per_eV_per_atom": 0.1, "unenhanced_sommerfeld_coefficient_mJ_per_K2_per_mol_of_atoms": 0.23, "density_g_per_cm3": 5.13, "volume_Å3_per_atom": 16.07, "magnetic_order": "ferromagnetic", "kind_of_order_is_decided_in_this_method": false, "net_moment_μB_per_formula_unit": 4.0, "formation_energy_with_spin_orbit_eV_per_atom": -2.247, "band_gap_with_spin_orbit_eV": 0.0, "states_at_fermi_level_with_spin_orbit_per_eV_per_atom": 0.1, "dimensions_of_bonding": 3, "is_polar": false, "nearest_neighbours_Å": {"Cu–F": 1.92, "Bi–F": 2.29, "Cs–F": 3.08}, "neighbours": {"Cs": "9 F (3 at 3.08, 3 at 3.31 and 3 at 3.32 Å) [6 more F at 3.77 Å]", "Bi": "6 F at 2.29 Å [BiF₆ octahedron, angles 78 to 102°]", "Cu": "6 F (2 at 1.92 and 4 at 1.97 Å) [CuF₆ octahedron]", "F1": "2 Cu at 1.97 Å (147° apart) and 2 Cs at 3.31 and 3.32 Å", "F2": "1 Cu at 1.92 Å, 1 Bi at 2.29 Å (Cu–F–Bi 120°) and 1 Cs at 3.08 Å"}, "shortest_distances_of_other_pairs_Å": {"Bi–Cu": 3.66, "Cu–Cu": 3.77, "Cs–Cs": 3.81}, "lowest_mixture_of_other_formulas": [{"formula": "CsCu2F6", "space_group": "I4_1/amd", "share_of_atoms": 0.5, "formation_energy_eV_per_atom": -2.14, "structure_is_from": "the Materials Project"}, {"formula": "CsBi3F10", "space_group": "Fm-3m", "share_of_atoms": 0.259, "formation_energy_eV_per_atom": -2.697, "structure_is_from": "Alexandria"}, {"formula": "CsCu2F5", "space_group": "P2_1/c", "share_of_atoms": 0.148, "formation_energy_eV_per_atom": -2.166}, {"formula": "CsCuF3", "space_group": "I4/mcm", "share_of_atoms": 0.093, "formation_energy_eV_per_atom": -2.352, "structure_is_by_analogy": true}], "energy_above_that_mixture_meV_per_atom": 29}, "notes_on_the_results": {"notes": ["The states at the Fermi level are averaged over about 0.1 eV. Its bands overlap so little that this average may be what gives it most of them, so they and the Sommerfeld coefficient are only rough.", "Another state ties with parallel spins, which are shown by convention.", "Through its 6 F, Bi shares corners with 6 Cu. Through its 6 F, Cu shares corners with 2 Bi and 4 Cu (Cu–F–Cu 147°). That count leaves out Cs.", "The magnetic order is undecided, since the lowest states are too close to rank with confidence.", "It has no gap, as the valence and conduction bands overlap, by at least 0.12 eV.", "With spin–orbit coupling it has no gap, as the valence and conduction bands, of both spins together, overlap by at least 0.12 eV. Without it there is none, as they overlap by at least 0.12 eV. The two overlaps come from different k-points, so a change in them needn't all be the coupling's."]}, "run_times": {"relaxation_and_ground_state": ["The learned potential PET-MAD, first guess at the structure, which DFT may not use (18 atoms): 12 s on 4 vCPUs (Intel Xeon).", "r²SCAN single point, 3 runs (18 atoms): from 13 s (4×4×4 k-mesh, light settings) to 20 s (4×4×4 k-mesh, spin-polarised, light settings) on 4 vCPUs (Intel Xeon), summing to 52 s.", "r²SCAN single point, 12 runs (spin-polarised): from 8 s (18 atoms, 4×4×4 k-mesh, light settings) to 61 s (36 atoms, 200 k-points) on 16 vCPUs, summing to 7.1 min.", "r²SCAN relaxation, 4 runs (spin-polarised): from 13 s (18 atoms, 5×5×5 k-mesh, 2 steps) to 11 min (36 atoms, 108 k-points, 14 steps) on 16 vCPUs (Intel Xeon), summing to 13 min.", "r²SCAN single point with band energies, 4 runs (18 atoms, 400 k-points, spin-polarised): from 22 s (bands at 21 k-points) to 91 s (bands at 289 k-points) on 16 vCPUs (Intel Xeon), summing to 3.6 min.", "r²SCAN single point with density of states (18 atoms, 4×4×4 k-mesh, 8×8×8 k-mesh for the density of states, spin-polarised): 21 s on 16 vCPUs (Intel Xeon).", "r²SCAN+SOC single point with density of states (18 atoms, 4×4×4 k-mesh, 8×8×8 k-mesh for the density of states): 80 s on 16 vCPUs (Intel Xeon).", "r²SCAN+SOC single point with band energies (18 atoms, 4×4×4 k-mesh, bands at 15 k-points): 47 s on 16 vCPUs (Intel Xeon).", "Together these used 7.1 vCPU-hours."]}}